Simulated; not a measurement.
{"series": "HfO2, in a cell of 32 formula units, as a film at +3% strain", "what_changes": "the film's plane", "about": "These values are gathered from the members' own records, and the series may have further members that aren't given here. A pair of members is compared in the methods that have both. The methods disagree on it if two put it in opposite orders, each by more than any stated margin, and it's otherwise too close to tell if one is within that margin. Signs are counted likewise. A percentage is null where the mean size is within the margin. Agreement between methods doesn't show that they're right.", "quantities": [{"quantity": "the monoclinic (P2₁/c) phase's energy over that of the polar phase in the film's named orientation, in meV per formula unit", "methods_and_checks": ["DFT, from structures that the learned potential PET-MAD proposed. Each semilocal functional has its own relaxations, and any other method is a single point on those of r²SCAN+rVV10. A film is a bulk cell, strained from its own composition's stress-free polar phase. This phase takes its lowest orientation on that plane in r²SCAN+rVV10, while the polar one that it's set against isn't turned. The other methods mostly keep that orientation, which needn't be their lowest. The nearest checks against measurements follow, for r²SCAN+rVV10. The tetragonal phase's energy over the monoclinic's at 0 K, against the heats of that change in hot HfO2 and ZrO2: 28% too high on 2 values (mark 30%); the change is 98% off. This missed our marks. Whether the dopants with which one lab found a high remanent polarisation (Y, La, Sr, Ba, Nd, Sm and Er) favour polar over monoclinic HfO2, at 6.25%, more than those with a low one (Al, Ga, In, Mg, Co and Ni): 42 of 42 pairs go the right way. This met our marks. The order within either group wasn't tested. Which way HfO2's phases move with more Y, Sr, Ba, Mg or Ce, against experiment: 5 of 6 go the right way. This met our marks. The wrong one is Mg's."], "members": [{"member": "(001)", "r²SCAN+rVV10": -113.6, "r²SCAN": -127.9, "PBEsol": -127.6, "LDA": -121.0, "HSE06": -127.8, "RPA@r²SCAN": -116.6}, {"member": "(111)", "r²SCAN+rVV10": -53.2, "r²SCAN": -56.9, "PBEsol": -59.5, "LDA": -56.9, "HSE06": -43.6}, {"member": "(011)", "r²SCAN+rVV10": -17.4, "r²SCAN": -12.7, "PBEsol": -23.6, "LDA": -26.8, "HSE06": 4.9}, {"member": "(101)", "r²SCAN+rVV10": -57.9, "r²SCAN": -61.6, "PBEsol": -62.1, "LDA": -58.4, "HSE06": -38.6}], "agreement": {"margin": 2.0, "all methods": {"on_each_member's_sign": {"agree": 3, "disagree": 1}, "on_each_pair's_order": {"agree": 5, "disagree": 1}}, "r²SCAN against r²SCAN+rVV10": {"on_each_member's_sign": {"agree": 4, "disagree": 0}, "on_each_pair's_order": {"agree": 6, "disagree": 0}, "mean_difference": -4.25, "mean_absolute_difference_as_percent_of_the_mean_size": 10.9, "mean_absolute_difference_in_changes_between_members_as_percent_of_their_mean_size": 19.4}, "PBEsol against r²SCAN+rVV10": {"on_each_member's_sign": {"agree": 4, "disagree": 0}, "on_each_pair's_order": {"agree": 6, "disagree": 0}, "mean_difference": -7.68, "mean_absolute_difference_as_percent_of_the_mean_size": 12.7, "mean_absolute_difference_in_changes_between_members_as_percent_of_their_mean_size": 10.1}, "LDA against r²SCAN+rVV10": {"on_each_member's_sign": {"agree": 4, "disagree": 0}, "on_each_pair's_order": {"agree": 5, "disagree": 0, "too_close_to_tell": 1}, "mean_difference": -5.25, "mean_absolute_difference_as_percent_of_the_mean_size": 8.7, "mean_absolute_difference_in_changes_between_members_as_percent_of_their_mean_size": 10.4}, "HSE06 against r²SCAN+rVV10": {"on_each_member's_sign": {"agree": 3, "disagree": 1}, "on_each_pair's_order": {"agree": 5, "disagree": 1}, "mean_difference": 9.25, "mean_absolute_difference_as_percent_of_the_mean_size": 27.0, "mean_absolute_difference_in_changes_between_members_as_percent_of_their_mean_size": 40.6}}}, {"quantity": "the tetragonal (P4₂/nmc) phase's energy over that of the polar phase in the film's named orientation, in meV per formula unit", "methods_and_checks": ["DFT, from structures that the learned potential PET-MAD proposed. Each semilocal functional has its own relaxations, and any other method is a single point on those of r²SCAN+rVV10. A film is a bulk cell, strained from its own composition's stress-free polar phase. This phase takes its lowest orientation on that plane in r²SCAN+rVV10, while the polar one that it's set against isn't turned. The other methods mostly keep that orientation, which needn't be their lowest. The nearest checks against measurements follow, for r²SCAN+rVV10. The tetragonal phase's energy over the monoclinic's at 0 K, against the heats of that change in hot HfO2 and ZrO2: 28% too high on 2 values (mark 30%); the change is 98% off. This missed our marks. Whether the dopants with which one lab found a high remanent polarisation (Y, La, Sr, Ba, Nd, Sm and Er) favour polar over monoclinic HfO2, at 6.25%, more than those with a low one (Al, Ga, In, Mg, Co and Ni): 42 of 42 pairs go the right way. This met our marks. The order within either group wasn't tested. Which way HfO2's phases move with more Y, Sr, Ba, Mg or Ce, against experiment: 5 of 6 go the right way. This met our marks. The wrong one is Mg's."], "members": [{"member": "(001)", "note": "No value, as the tetragonal phase relaxed to a structure nearer to the polar phase."}, {"member": "(111)", "note": "No value, as the tetragonal phase distorted past our own limits for counting it as that phase."}, {"member": "(011)", "note": "Its own record lists a doubt. The cell that is listed as tetragonal is so only on average. It has distorted with the cell's own period, and only 0% of the Hf and Zr that could have eight bonds keep them. An undistorted tetragonal phase would lie higher.", "r²SCAN+rVV10": 54.7, "r²SCAN": 52.8, "PBEsol": 50.5, "LDA": 53.6, "HSE06": 59.3}, {"member": "(101)", "note": "Its own record lists a doubt. The cell that is listed as tetragonal is so only on average. It has distorted with the cell's own period, and only 25% of the Hf and Zr that could have eight bonds keep them. An undistorted tetragonal phase would lie higher.", "r²SCAN+rVV10": 27.7, "r²SCAN": 25.3, "PBEsol": 21.2, "LDA": 21.7, "HSE06": 29.6}], "agreement": {"margin": 2.0, "all methods": {"on_each_member's_sign": {"agree": 2, "disagree": 0}, "on_each_pair's_order": {"agree": 1, "disagree": 0}}, "r²SCAN against r²SCAN+rVV10": {"on_each_member's_sign": {"agree": 2, "disagree": 0}, "on_each_pair's_order": {"agree": 1, "disagree": 0}, "mean_difference": -2.15, "mean_absolute_difference_as_percent_of_the_mean_size": 5.2, "mean_absolute_difference_in_changes_between_members_as_percent_of_their_mean_size": 1.9}, "PBEsol against r²SCAN+rVV10": {"on_each_member's_sign": {"agree": 2, "disagree": 0}, "on_each_pair's_order": {"agree": 1, "disagree": 0}, "mean_difference": -5.35, "mean_absolute_difference_as_percent_of_the_mean_size": 13.0, "mean_absolute_difference_in_changes_between_members_as_percent_of_their_mean_size": 8.5}, "LDA against r²SCAN+rVV10": {"on_each_member's_sign": {"agree": 2, "disagree": 0}, "on_each_pair's_order": {"agree": 1, "disagree": 0}, "mean_difference": -3.55, "mean_absolute_difference_as_percent_of_the_mean_size": 8.6, "mean_absolute_difference_in_changes_between_members_as_percent_of_their_mean_size": 18.1}, "HSE06 against r²SCAN+rVV10": {"on_each_member's_sign": {"agree": 2, "disagree": 0}, "on_each_pair's_order": {"agree": 1, "disagree": 0}, "mean_difference": 3.25, "mean_absolute_difference_as_percent_of_the_mean_size": 7.9, "mean_absolute_difference_in_changes_between_members_as_percent_of_their_mean_size": 10.0}}}, {"quantity": "the best-oriented polar phase's energy over that of the polar phase in the film's named orientation, in meV per formula unit", "methods_and_checks": ["DFT, from structures that the learned potential PET-MAD proposed. Each semilocal functional has its own relaxations, and any other method is a single point on those of r²SCAN+rVV10. A film is a bulk cell, strained from its own composition's stress-free polar phase. This phase takes its lowest orientation on that plane in r²SCAN+rVV10, while the polar one that it's set against isn't turned. The other methods mostly keep that orientation, which needn't be their lowest. The nearest checks against measurements follow, for r²SCAN+rVV10. The tetragonal phase's energy over the monoclinic's at 0 K, against the heats of that change in hot HfO2 and ZrO2: 28% too high on 2 values (mark 30%); the change is 98% off. This missed our marks. Whether the dopants with which one lab found a high remanent polarisation (Y, La, Sr, Ba, Nd, Sm and Er) favour polar over monoclinic HfO2, at 6.25%, more than those with a low one (Al, Ga, In, Mg, Co and Ni): 42 of 42 pairs go the right way. This met our marks. The order within either group wasn't tested. Which way HfO2's phases move with more Y, Sr, Ba, Mg or Ce, against experiment: 5 of 6 go the right way. This met our marks. The wrong one is Mg's."], "members": [{"member": "(001)", "r²SCAN+rVV10": -23.3, "r²SCAN": -23.6, "PBEsol": -20.8, "LDA": -20.5, "HSE06": -20.0, "RPA@r²SCAN": -24.7}, {"member": "(111)", "r²SCAN+rVV10": 0.0, "r²SCAN": 0.0, "PBEsol": 0.0, "LDA": 0.0, "HSE06": 0.0}, {"member": "(011)", "r²SCAN+rVV10": 0.0, "r²SCAN": 0.0, "PBEsol": 0.0, "LDA": 0.0, "HSE06": 0.0}, {"member": "(101)", "r²SCAN+rVV10": 0.0, "r²SCAN": 0.0, "PBEsol": 0.0, "LDA": 0.0, "HSE06": 0.0}], "agreement": {"margin": 2.0, "all methods": {"on_each_member's_sign": {"agree": 1, "disagree": 0, "too_close_to_tell": 3}, "on_each_pair's_order": {"agree": 3, "disagree": 0, "too_close_to_tell": 3}}, "r²SCAN against r²SCAN+rVV10": {"on_each_member's_sign": {"agree": 1, "disagree": 0, "too_close_to_tell": 3}, "on_each_pair's_order": {"agree": 3, "disagree": 0, "too_close_to_tell": 3}, "mean_difference": -0.075, "mean_absolute_difference_as_percent_of_the_mean_size": 1.3, "mean_absolute_difference_in_changes_between_members_as_percent_of_their_mean_size": 1.3}, "PBEsol against r²SCAN+rVV10": {"on_each_member's_sign": {"agree": 1, "disagree": 0, "too_close_to_tell": 3}, "on_each_pair's_order": {"agree": 3, "disagree": 0, "too_close_to_tell": 3}, "mean_difference": 0.625, "mean_absolute_difference_as_percent_of_the_mean_size": 10.7, "mean_absolute_difference_in_changes_between_members_as_percent_of_their_mean_size": 10.7}, "LDA against r²SCAN+rVV10": {"on_each_member's_sign": {"agree": 1, "disagree": 0, "too_close_to_tell": 3}, "on_each_pair's_order": {"agree": 3, "disagree": 0, "too_close_to_tell": 3}, "mean_difference": 0.7, "mean_absolute_difference_as_percent_of_the_mean_size": 12.0, "mean_absolute_difference_in_changes_between_members_as_percent_of_their_mean_size": 12.0}, "HSE06 against r²SCAN+rVV10": {"on_each_member's_sign": {"agree": 1, "disagree": 0, "too_close_to_tell": 3}, "on_each_pair's_order": {"agree": 3, "disagree": 0, "too_close_to_tell": 3}, "mean_difference": 0.825, "mean_absolute_difference_as_percent_of_the_mean_size": 14.2, "mean_absolute_difference_in_changes_between_members_as_percent_of_their_mean_size": 14.2}}}, {"quantity": "the polar phase's gap, in eV", "methods_and_checks": ["DFT, from structures that the learned potential PET-MAD proposed. Each semilocal functional has its own relaxations, and any other method is a single point on those of r²SCAN+rVV10. A film is a bulk cell, strained from its own composition's stress-free polar phase. The gap counts a defect's level. The nearest checks against measurements follow. The HSE06 gap, against a film of Hf0.5Zr0.5O2: 6% too high on 1 value (mark 10%). This met our marks."], "members": [{"member": "(001)", "r²SCAN+rVV10": 5.01, "r²SCAN": 5.06, "PBEsol": 4.43, "LDA": 4.38, "HSE06": 6.18, "G₀W₀@r²SCAN": 6.47}, {"member": "(111)", "r²SCAN+rVV10": 4.92, "r²SCAN": 4.95, "PBEsol": 4.34, "LDA": 4.29, "HSE06": 6.09}, {"member": "(011)", "r²SCAN+rVV10": 4.97, "r²SCAN": 5.05, "PBEsol": 4.38, "LDA": 4.31, "HSE06": 6.14}, {"member": "(101)", "r²SCAN+rVV10": 4.85, "r²SCAN": 4.88, "PBEsol": 4.26, "LDA": 4.22, "HSE06": 6.02}], "agreement": {"margin": 0.03, "all methods": {"on_each_member's_sign": {"agree": 4, "disagree": 0}, "on_each_pair's_order": {"agree": 4, "disagree": 0, "too_close_to_tell": 2}}, "r²SCAN against r²SCAN+rVV10": {"on_each_member's_sign": {"agree": 4, "disagree": 0}, "on_each_pair's_order": {"agree": 5, "disagree": 0, "too_close_to_tell": 1}, "mean_difference": 0.0475, "mean_absolute_difference_as_percent_of_the_mean_size": 1.0, "mean_absolute_difference_in_changes_between_members_as_percent_of_their_mean_size": 32.1}, "PBEsol against r²SCAN+rVV10": {"on_each_member's_sign": {"agree": 4, "disagree": 0}, "on_each_pair's_order": {"agree": 6, "disagree": 0}, "mean_difference": -0.585, "mean_absolute_difference_as_percent_of_the_mean_size": 11.8, "mean_absolute_difference_in_changes_between_members_as_percent_of_their_mean_size": 7.5}, "LDA against r²SCAN+rVV10": {"on_each_member's_sign": {"agree": 4, "disagree": 0}, "on_each_pair's_order": {"agree": 5, "disagree": 0, "too_close_to_tell": 1}, "mean_difference": -0.637, "mean_absolute_difference_as_percent_of_the_mean_size": 12.9, "mean_absolute_difference_in_changes_between_members_as_percent_of_their_mean_size": 17.0}, "HSE06 against r²SCAN+rVV10": {"on_each_member's_sign": {"agree": 4, "disagree": 0}, "on_each_pair's_order": {"agree": 6, "disagree": 0}, "mean_difference": 1.17, "mean_absolute_difference_as_percent_of_the_mean_size": 23.7, "mean_absolute_difference_in_changes_between_members_as_percent_of_their_mean_size": 0.0}}}, {"quantity": "the barrier to uniform reversal by the tetragonal structure, in meV per formula unit", "methods_and_checks": ["DFT, from structures that the learned potential PET-MAD proposed. Each semilocal functional has its own relaxations, and any other method is a single point on those of r²SCAN+rVV10. A film is a bulk cell, strained from its own composition's stress-free polar phase. A barrier is its top over the starting state, so it leaves out the larger climb from any lower structure on the way. Barriers have no measured values. The nearest checks against measurements follow, for r²SCAN+rVV10. The steepest slope of a uniform reversal's energy against its polarisation, on the route where it's least, against the coercive fields along c of (111) HfO2 films with Ce, Y or Zr: 7.7 times as large on 5 values (mark 50%). This missed our marks. Films switch by nuclei and moving walls."], "members": [{"member": "(001)", "note": "No value, for a reason that its own record gives."}, {"member": "(111)", "r²SCAN+rVV10": 52.9, "r²SCAN": 52.6, "PBEsol": 48.2, "LDA": 48.0, "HSE06": 55.4}, {"member": "(011)", "r²SCAN+rVV10": 61.4, "r²SCAN": 55.5, "PBEsol": 56.5, "LDA": 67.6, "HSE06": 57.6}, {"member": "(101)", "note": "Its own record lists a doubt. In LDA the band by the tetragonal structure settled on another way than in r²SCAN+rVV10, so its top (30.9 meV per formula unit) isn't counted as this route's barrier.", "r²SCAN+rVV10": 34.3, "r²SCAN": 31.4, "PBEsol": 28.1, "HSE06": 35.5}], "agreement": {"margin": 2.0, "all methods": {"on_each_member's_sign": {"agree": 3, "disagree": 0}, "on_each_pair's_order": {"agree": 3, "disagree": 0}}, "r²SCAN against r²SCAN+rVV10": {"on_each_member's_sign": {"agree": 3, "disagree": 0}, "on_each_pair's_order": {"agree": 3, "disagree": 0}, "mean_difference": -3.03, "mean_absolute_difference_as_percent_of_the_mean_size": 6.1, "mean_absolute_difference_in_changes_between_members_as_percent_of_their_mean_size": 20.7}, "PBEsol against r²SCAN+rVV10": {"on_each_member's_sign": {"agree": 3, "disagree": 0}, "on_each_pair's_order": {"agree": 3, "disagree": 0}, "mean_difference": -5.27, "mean_absolute_difference_as_percent_of_the_mean_size": 10.6, "mean_absolute_difference_in_changes_between_members_as_percent_of_their_mean_size": 5.5}, "HSE06 against r²SCAN+rVV10": {"on_each_member's_sign": {"agree": 3, "disagree": 0}, "on_each_pair's_order": {"agree": 3, "disagree": 0}, "mean_difference": -0.0333, "mean_absolute_difference_as_percent_of_the_mean_size": 5.0, "mean_absolute_difference_in_changes_between_members_as_percent_of_their_mean_size": 23.2}, "LDA against r²SCAN+rVV10": {"on_each_member's_sign": {"agree": 2, "disagree": 0}, "on_each_pair's_order": {"agree": 1, "disagree": 0}, "mean_difference": 0.65, "mean_absolute_difference_as_percent_of_the_mean_size": 9.7, "mean_absolute_difference_in_changes_between_members_as_percent_of_their_mean_size": 130.6}}}, {"quantity": "the barrier to uniform reversal across the cation planes, in meV per formula unit", "methods_and_checks": ["DFT, from structures that the learned potential PET-MAD proposed. Each semilocal functional has its own relaxations, and any other method is a single point on those of r²SCAN+rVV10. A film is a bulk cell, strained from its own composition's stress-free polar phase. A barrier is its top over the starting state, so it leaves out the larger climb from any lower structure on the way. Barriers have no measured values. The nearest checks against measurements follow, for r²SCAN+rVV10. The steepest slope of a uniform reversal's energy against its polarisation, on the route where it's least, against the coercive fields along c of (111) HfO2 films with Ce, Y or Zr: 7.7 times as large on 5 values (mark 50%). This missed our marks. Films switch by nuclei and moving walls."], "members": [{"member": "(001)", "r²SCAN+rVV10": 172.9, "r²SCAN": 198.8, "PBEsol": 173.5, "LDA": 154.5, "HSE06": 215.5, "RPA@r²SCAN": 172.9}, {"member": "(111)", "r²SCAN+rVV10": 193.7, "r²SCAN": 208.2, "PBEsol": 194.0, "LDA": 193.9, "HSE06": 224.2}, {"member": "(011)", "r²SCAN+rVV10": 160.6, "r²SCAN": 178.8, "PBEsol": 160.8, "LDA": 155.2, "HSE06": 199.3}, {"member": "(101)", "r²SCAN+rVV10": 212.3, "r²SCAN": 226.0, "PBEsol": 211.3, "LDA": 210.7, "HSE06": 239.6}], "agreement": {"margin": 2.0, "all methods": {"on_each_member's_sign": {"agree": 4, "disagree": 0}, "on_each_pair's_order": {"agree": 5, "disagree": 0, "too_close_to_tell": 1}}, "r²SCAN against r²SCAN+rVV10": {"on_each_member's_sign": {"agree": 4, "disagree": 0}, "on_each_pair's_order": {"agree": 6, "disagree": 0}, "mean_difference": 18.1, "mean_absolute_difference_as_percent_of_the_mean_size": 9.8, "mean_absolute_difference_in_changes_between_members_as_percent_of_their_mean_size": 22.9}, "PBEsol against r²SCAN+rVV10": {"on_each_member's_sign": {"agree": 4, "disagree": 0}, "on_each_pair's_order": {"agree": 6, "disagree": 0}, "mean_difference": 0.025, "mean_absolute_difference_as_percent_of_the_mean_size": 0.3, "mean_absolute_difference_in_changes_between_members_as_percent_of_their_mean_size": 2.8}, "LDA against r²SCAN+rVV10": {"on_each_member's_sign": {"agree": 4, "disagree": 0}, "on_each_pair's_order": {"agree": 5, "disagree": 0, "too_close_to_tell": 1}, "mean_difference": -6.3, "mean_absolute_difference_as_percent_of_the_mean_size": 3.5, "mean_absolute_difference_in_changes_between_members_as_percent_of_their_mean_size": 33.9}, "HSE06 against r²SCAN+rVV10": {"on_each_member's_sign": {"agree": 4, "disagree": 0}, "on_each_pair's_order": {"agree": 6, "disagree": 0}, "mean_difference": 34.8, "mean_absolute_difference_as_percent_of_the_mean_size": 18.8, "mean_absolute_difference_in_changes_between_members_as_percent_of_their_mean_size": 30.8}}}, {"quantity": "the barrier on the lowest free path found, in meV per formula unit", "methods_and_checks": ["DFT, from structures that the learned potential PET-MAD proposed. Each semilocal functional has its own relaxations, and any other method is a single point on those of r²SCAN+rVV10. A film is a bulk cell, strained from its own composition's stress-free polar phase. A barrier is its top over the starting state, so it leaves out the larger climb from any lower structure on the way. On a free path the rows of atoms needn't reverse in step, so its barrier depends on the cell's size. The main method is r²SCAN+rVV10. The other methods have only the saddle that is highest in the main one. Barriers have no measured values. The nearest checks against measurements follow, for r²SCAN+rVV10. The steepest slope of a uniform reversal's energy against its polarisation, on the route where it's least, against the coercive fields along c of (111) HfO2 films with Ce, Y or Zr: 7.7 times as large on 5 values (mark 50%). This missed our marks. Films switch by nuclei and moving walls."], "members": [{"member": "(001)", "note": "Its rows are in step at its top. Its own record lists a doubt. In PET-MAD the free path passes through a structure 121 meV per formula unit below both polar states. The barrier that is given counts from the start, and the climb out of that structure is larger. On the free path HSE06 has only a point at the r²SCAN+rVV10 top, and is much lower there. Its own top may lie elsewhere on that path and be higher.", "r²SCAN+rVV10": 10.3, "r²SCAN": 2.5, "PBEsol": 8.4, "LDA": 21.6, "HSE06": 0.4}, {"member": "(111)", "r²SCAN+rVV10": 28.2, "PBEsol": 26.5, "LDA": 26.5}, {"member": "(011)", "r²SCAN+rVV10": 22.9, "r²SCAN": 26.0, "PBEsol": 21.5, "LDA": 20.4}, {"member": "(101)", "note": "Its rows are in step at its top. Its own record lists a doubt. The structure found as the free path's top lies no higher than an end of its path in r²SCAN (-3.9 meV per formula unit) and PBEsol (-0.6 meV per formula unit), so it's no top there, and isn't given as a barrier. On the free path HSE06 has only a point at the r²SCAN+rVV10 top, and is much lower there. Its own top may lie elsewhere on that path and be higher. The free path's top lies at 1.29 eV a cell in PET-MAD and 0.69 in r²SCAN+rVV10, where an atom has moved 0.45 Å from the path. So the search is a poor guide here, and it wasn't tested that this saddle still joins the two states.", "LDA": 10.1, "HSE06": 14.0}]}, {"quantity": "the polarisation that reverses by the tetragonal structure, in μC/cm²", "methods_and_checks": ["DFT, from structures that the learned potential PET-MAD proposed. Each semilocal functional has its own relaxations, and any other method is a single point on those of r²SCAN+rVV10. A film is a bulk cell, strained from its own composition's stress-free polar phase. The nearest checks against measurements follow, for r²SCAN+rVV10. The polarisation by the tetragonal route, against spontaneous ones inferred from Y-doped HfO2 films: 12% off on 3 values (mark 20%). This met our marks. That polarisation, against √3 times the remanent one of (111) HfO2 films with Ce, Y or Zr: 2.1 times as large on 5 values (mark 20%); the changes are 46% off; 2 of 2 go the right way. This missed our marks. A remanent value counts only the part of a film that is polar and switches."], "members": [{"member": "(001)", "r²SCAN+rVV10": 41.3, "r²SCAN": 38.0, "PBEsol": 42.1, "LDA": 46.7}, {"member": "(111)", "r²SCAN+rVV10": 44.3, "r²SCAN": 41.3, "PBEsol": 45.0, "LDA": 48.3}, {"member": "(011)", "r²SCAN+rVV10": 43.8, "r²SCAN": 40.3, "PBEsol": 44.7, "LDA": 49.1}, {"member": "(101)", "r²SCAN+rVV10": 44.1, "r²SCAN": 40.4, "PBEsol": 44.7, "LDA": 48.4}], "agreement": {"margin": 0.3, "all methods": {"on_each_member's_sign": {"agree": 4, "disagree": 0}, "on_each_pair's_order": {"agree": 3, "disagree": 1, "too_close_to_tell": 2}}, "r²SCAN against r²SCAN+rVV10": {"on_each_member's_sign": {"agree": 4, "disagree": 0}, "on_each_pair's_order": {"agree": 4, "disagree": 0, "too_close_to_tell": 2}, "mean_difference": -3.38, "mean_absolute_difference_as_percent_of_the_mean_size": 7.8, "mean_absolute_difference_in_changes_between_members_as_percent_of_their_mean_size": 24.7}, "PBEsol against r²SCAN+rVV10": {"on_each_member's_sign": {"agree": 4, "disagree": 0}, "on_each_pair's_order": {"agree": 3, "disagree": 0, "too_close_to_tell": 3}, "mean_difference": 0.75, "mean_absolute_difference_as_percent_of_the_mean_size": 1.7, "mean_absolute_difference_in_changes_between_members_as_percent_of_their_mean_size": 10.8}, "LDA against r²SCAN+rVV10": {"on_each_member's_sign": {"agree": 4, "disagree": 0}, "on_each_pair's_order": {"agree": 3, "disagree": 1, "too_close_to_tell": 2}, "mean_difference": 4.75, "mean_absolute_difference_as_percent_of_the_mean_size": 11.0, "mean_absolute_difference_in_changes_between_members_as_percent_of_their_mean_size": 55.9}}}, {"quantity": "the polarisation that reverses across the cation planes, in μC/cm²", "methods_and_checks": ["DFT, from structures that the learned potential PET-MAD proposed. Each semilocal functional has its own relaxations, and any other method is a single point on those of r²SCAN+rVV10. A film is a bulk cell, strained from its own composition's stress-free polar phase. The nearest checks against measurements follow, for r²SCAN+rVV10. The polarisation by the tetragonal route, against spontaneous ones inferred from Y-doped HfO2 films: 12% off on 3 values (mark 20%). This met our marks. That polarisation, against √3 times the remanent one of (111) HfO2 films with Ce, Y or Zr: 2.1 times as large on 5 values (mark 20%); the changes are 46% off; 2 of 2 go the right way. This missed our marks. A remanent value counts only the part of a film that is polar and switches."], "members": [{"member": "(001)", "r²SCAN+rVV10": 73.7, "r²SCAN": 76.4, "PBEsol": 73.0, "LDA": 70.4}, {"member": "(111)", "r²SCAN+rVV10": 74.7, "r²SCAN": 77.0, "PBEsol": 74.2, "LDA": 72.8}, {"member": "(011)", "r²SCAN+rVV10": 74.6, "r²SCAN": 77.3, "PBEsol": 73.8, "LDA": 71.5}, {"member": "(101)", "r²SCAN+rVV10": 74.0, "r²SCAN": 76.9, "PBEsol": 73.6, "LDA": 72.3}], "agreement": {"margin": 0.3, "all methods": {"on_each_member's_sign": {"agree": 4, "disagree": 0}, "on_each_pair's_order": {"agree": 2, "disagree": 1, "too_close_to_tell": 3}}, "r²SCAN against r²SCAN+rVV10": {"on_each_member's_sign": {"agree": 4, "disagree": 0}, "on_each_pair's_order": {"agree": 3, "disagree": 0, "too_close_to_tell": 3}, "mean_difference": 2.65, "mean_absolute_difference_as_percent_of_the_mean_size": 3.6, "mean_absolute_difference_in_changes_between_members_as_percent_of_their_mean_size": 50.0}, "PBEsol against r²SCAN+rVV10": {"on_each_member's_sign": {"agree": 4, "disagree": 0}, "on_each_pair's_order": {"agree": 3, "disagree": 0, "too_close_to_tell": 3}, "mean_difference": -0.6, "mean_absolute_difference_as_percent_of_the_mean_size": 0.8, "mean_absolute_difference_in_changes_between_members_as_percent_of_their_mean_size": 38.9}, "LDA against r²SCAN+rVV10": {"on_each_member's_sign": {"agree": 4, "disagree": 0}, "on_each_pair's_order": {"agree": 3, "disagree": 1, "too_close_to_tell": 2}, "mean_difference": -2.5, "mean_absolute_difference_as_percent_of_the_mean_size": 3.4, "mean_absolute_difference_in_changes_between_members_as_percent_of_their_mean_size": 166.7}}}]}